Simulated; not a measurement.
{"formula": "Y2Rh3In", "space_group": "P-3m1", "property": "optical response and colour of a metal", "method": {"name": "r²SCAN", "program": "dft", "known_error": "In our tests on 21 metals, its reflectance near 633 nm missed the measured one by 4 percentage points in the median, but by 19 to 28 in copper, TiN and AuAl₂, and in an earlier test by 38 in VN."}, "notes": ["The spectrum is that of independent particles, without local fields or spin–orbit coupling. The free electrons' damping isn't calculated, but taken as 0.1 eV. The transitions between bands are smeared by 0.1 eV, and their lifetimes, which would smooth peaks and dips, are left out.", "A reflectance is a flat surface's at normal incidence, and the colour is that of its mirror reflection in daylight. They and ε are means over polarisations. The film is free-standing and has that mean ε, and the sunlight is AM1.5G. The sphere is far smaller than the wavelength, and a value for a range is a mean over photon energy.", "The lowest plasmon is taken as the first energy at which ε₁ rises through zero with an ε₂ under 2, or under 5 if that zero is sharp. The strongest peak of energy loss can lie far higher. Over 8 eV ε₁ often grazes zero, so the plasmon can be many eV wide, and another zero could have counted. Its energy hasn't been tested against measurement."], "values": {"unscreened_plasma_energy_of_free_electrons_eV": 3.04, "polarisation_of_plasmon_and_onset": "none, as they are those of the mean ε", "lowest_plasmon_eV": 12.18, "interband_onset_eV": null, "reflectance_percent": {"450 nm": 40, "550 nm": 43, "633 nm": 54, "650 nm": 55}, "permittivity_at_633_nm": {"ε1": -4.0, "ε2": 13}, "interband_ε2": {"0.5 eV": 97, "0.75 eV": 59, "1 eV": 42, "1.25 eV": 27, "1.5 eV": 20, "2 eV": 12, "3 eV": 12, "5 eV": 9.7}, "plasmonic_quality_−ε1/ε2_at_633_nm": 0.31, "colour_CIELAB": {"L*": 73, "a*": 6, "b*": 6, "C*": 8}, "sunlight_absorbed_by_an_opaque_piece_percent": 42, "daylight_through_a_10_nm_film_percent": 37, "width_of_hyperbolic_range_eV": 0.0, "absorption_of_a_small_sphere_in_water_um2_per_um3": {"400 to 700 nm": 19, "700 to 1350 nm": 5.9}, "mean_interband_ε2_from_800_to_2500_nm": 44}, "structure": {"cell": {"a": 4.728, "c": 11.545}, "sites": [["Y", "1a", 0, 0, 0], ["Y", "1b", 0, 0, 0.5], ["Y", "2d", "1/3", "2/3", 0.1788], ["Rh", "2c", 0, 0, 0.2527], ["Rh", "2d", "1/3", "2/3", 0.4208], ["Rh", "2d", "1/3", "2/3", 0.9141], ["In", "2d", "1/3", "2/3", 0.6646]], "relaxed_in": "r²SCAN", "starting_structure": "a calculated one from the Alexandria database"}, "ground_state": {"method": "r²SCAN", "program": "dft", "energy_above_hull_meV_per_atom": 14, "magnetic_order": "none"}, "notes_on_the_results": {"notes": ["The free electrons' plasma energy is 3.04 eV (3.1 across c and 3.0 along c). The mean ε₁ first rises through zero at 2.23 eV, but with an ε₂ of 11 that is too damped to count as a plasmon. The lowest zero that is sharp, or has little loss, is the plasmon at 12.18 eV.", "The mean ε₂ of the transitions between bands is already over 1 at 0.3 eV, the lowest energy that is looked at, so no onset is given. A clear window, in which it stays under 1 just above the plasmon, is looked for only where the plasmon lies under 5 eV.", "At 633 nm, depending on the polarisation, it reflects 53% across c and 56% along c, a contrast of 3 points.", "The absorption of a small sphere of it in water has no strong, clear peak between 0.5 and 5 eV, but rises to 49 μm² per μm³ by 5 eV. The sphere's plasmon needs ε₁ near −3.5 and a small ε₂.", "From 5.10 eV to 5.40 eV, ε₁ is negative for one polarisation and positive for another, and that is the widest of several such stretches. But to count as hyperbolic it has to be larger in size than ε₂ in both, and no such range is 0.05 eV wide. Within that stretch it comes nearest at 5.37 eV, where ε is −0.17 + 8.7i across c and 0.21 + 9.6i along c."]}, "run_times": {"this_property": ["r²SCAN single point with independent-particle optics (12 atoms, 243 k-points, 203 bands, k·p interpolation between the k-points): 2.6 min on 4 vCPUs (AMD EPYC)."]}}